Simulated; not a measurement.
{"formula": "Mg2PtSi", "space_group": "P6_3/mmc", "property": "band gap", "method": {"name": "HSE06, without phonons or spin–orbit coupling", "program": "dft", "known_error": "In our tests HSE06 closed several narrow gaps, of up to 0.3 eV, and an optical one of 0.75 eV. A zero can also be false where the real crystal has a lower symmetry."}, "values": {"band_gap_eV": 0.0, "band_gap_with_spin_orbit_eV": null}, "structure": {"cell": {"a": 4.276, "c": 8.515}, "sites": [["Mg", "4f", "1/3", "2/3", 0.5851], ["Pt", "2c", "1/3", "2/3", 0.25], ["Si", "2b", 0, 0, 0.25]], "relaxed_in": "r²SCAN", "starting_structure": "a measured one from the Crystallography Open Database"}, "ground_state": {"method": "r²SCAN", "program": "dft", "energy_above_hull_meV_per_atom": 0, "band_gap_eV": 0.0, "band_gap_with_spin_orbit_eV": 0.0, "magnetic_order": "none"}, "notes_on_the_results": {"notes": ["HSE06 with spin–orbit coupling wasn't run, since so plain a metal would have no gap with it either."]}, "run_times": {"this_property": ["HSE06 single point with band energies (8 atoms, 196 k-points, bands at 3 k-points): 28 s on 16 vCPUs (AMD EPYC)."]}}